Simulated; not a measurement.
{"fragment": "CHCHCHCHCH", "formula": "C5H5", "face": "W(110)", "about": "Part of a network of reactions for the thermal atomic layer deposition of W on itself. The slab was cut from the crystal at rev-vdW-DF2's lattice (a = 3.172 Å), and is 6.7 Å thick, with its lowest 50% of atoms held. In rev-vdW-DF2's tests of this slab with Cl, CO and an adatom, a finer k-mesh than the energies' moved an energy of adsorption by up to 0.04 eV (2.1%), a wider cell (where the site was the same) by 0.010 eV (0.5%), and more held layers by 0.02 eV (0.8%), where the percentages are of those energies' mean size.", "method": "Plane-wave PAW DFT. rev-vdW-DF2 made the structures and vibrations, from starts that learned potentials proposed, and r²SCAN+rVV10, optB88-vdW and RPBE are single points on those structures. optB88-vdW is close kin to rev-vdW-DF2, so their agreement shows little, and RPBE has no dispersion, so it binds large fragments too weakly. A star marks what is adsorbed. Each fragment is alone in its cell on a clean face, where a film that grows is crowded and rough. Energies are electronic, with no zero-point energy unless they say so. The slab is W64, with its lowest 32 atoms held, in a cell of 1.14 nm² by 22.5 Å, with a dipole correction. Its k-mesh is 3×3 for structures and 3×3 for energies, which are extrapolated from a Gaussian smearing of 0.2 eV. Each energy had a search for lower electronic states. rev-vdW-DF2's also tested for a magnet, and the other methods have spin only where it found one. Free molecules and solids were relaxed in rev-vdW-DF2 too, in cells and meshes of their own, and each method has one cutoff for them and the slab. Atoms count as bonded within 1.22 times the sum of their covalent radii plus 0.1 Å, and hollows of different stacking aren't told apart. Wavenumbers are with the slab held still, so by the reduced mass the stretch of a bond to one of its atoms is too low, by up to about half where that atom is much the lighter.", "search": "The learned potential PET-MAD relaxed 112 starts, which were made by docking it at random sites. It then tried 96 changes to the lowest. Another learned potential relaxed 144 more starts. DFT relaxed 5 of the proposed structures.", "known_errors": ["Against 9 binding energies of H, O and small molecules on Ru, Rh and Ir, derived from measurements, the mean absolute error was 0.33 eV (29% of the mean size) in rev-vdW-DF2, 0.49 (43%) in r²SCAN+rVV10, 0.33 (29%) in optB88-vdW and 0.29 (25%) in RPBE. In rev-vdW-DF2, all of them were too strong. RPBE's error is mostly that of NH₃ and two alkanes, which it binds too weakly or not at all. In rev-vdW-DF2, 7 differences between them of over 0.2 eV (0.61 on average) were 25% off, and 100% had the right sign. So rev-vdW-DF2 missed our pass mark (0.2 eV and 25%, with differences under 50% off and 85% right in sign). Trends between faces are barely tested. No measured case had a halogen, a precursor or a large ligand, or was on Mo or a compound.", "A random 75 early fragments were searched again, about three times as hard and from another seed. In rev-vdW-DF2 that found a state over 0.1 eV lower (3% of a mean formation energy) in 6 of them, by at most 0.8 eV. The larger ones among them had had about 50 to 65 starts on PET-MAD, where later ones have 112."], "first_starts_that_became_something_else_on_PET-MAD": {"(Cp)*": 7, "CHCHCHCHC* + H*": 1}, "formation_energy_eV": {"reaction": "5 CH4(g) → CHCHCHCHCH* + 7.5 H2(g)", "rev-vdW-DF2": 2.77, "r²SCAN+rVV10": 3.02, "optB88-vdW": 3.04, "RPBE": 4.72, "range": "1.95 eV, 58% of their mean size (0.27 eV without RPBE)", "signs": "agree"}, "in_rev-vdW-DF2": {"bonded": "C to 3 W (×2); C to 2 W; H to 1 W (×2); C to 1 W (×2)", "bonds_to_the_slab_Å": {"C1–W(s)": [2.2, 2.22, 2.34], "C3–W(s)": [2.17, 2.4], "H4–W(s)": [2.06], "C5–W(s)": [2.41], "C7–W(s)": [2.37], "C9–W(s)": [2.15, 2.22, 2.32], "H10–W(s)": [2.04]}, "own_bonds_Å": {"C1–C3": 1.47, "C3–H4": 1.15, "C3–C5": 1.46, "C5–C7": 1.44, "C7–C9": 1.44, "C9–H10": 1.15}, "bader_charge_e": -1.88, "bader_charges_e": {"C1": -0.72, "C3": -0.34, "C5": -0.15, "C7": -0.14, "C9": -0.71}, "work_function_eV": {"clean": 5.02, "with_it": 4.4}, "d_band_centre_of_the_bonded_atoms_when_clean_eV": 0.0, "largest_move_of_a_slab_atom_Å": 0.17, "wavenumbers_cm-1": "199 235 290 307 358 388 432 464 490 540 645 670 704 758 799 880 1008 1016 1033 1096 1144 1153 1218 1326 1357 2397 2448 2822 3050 3077", "poses_and_their_eV_above_it_on_the_structures_mesh": [["C to 3 W (×2); H to 1 W (×2); C to 1 W (×3)", 0.0], ["C to 3 W (×2); C to 2 W; H to 1 W (×2); C to 1 W (×2)", 0.0], ["C to 3 W (×2); H to 1 W (×2); C to 1 W (×2)", 0.22], ["C to 3 W (×2); C to 2 W (×2); C to 1 W; H to 1 W", 0.29], ["C to 3 W; H to 1 W; C to 1 W; C to 2 W (×3)", 0.35]], "structure_Å": "C1 0.00 0.00 1.52; H2 0.64 -0.42 2.33; C3 -0.70 1.26 1.81; H4 -1.82 1.22 2.05; C5 -0.05 2.47 2.31; H6 0.86 2.43 2.91; C7 -0.88 3.65 2.32; H8 -0.75 4.42 3.08; C9 -2.08 3.56 1.54; H10 -2.88 4.26 1.98; W(s) -1.37 -0.85 0.02; W(s) 1.42 -0.82 0.02; W(s) 0.51 1.77 0.08; W(s) -2.34 1.85 0.15; W(s) -0.44 4.37 0.10; W(s) -3.28 4.44 -0.01"}, "run_times": ["a search for a fragment's poses with the learned potential PET-MAD (74 atoms): 258 s on 16 vCPUs (AMD EPYC).", "relaxations with a learned potential, and not DFT (74 atoms): 9 s on one shared H100.", "rev-vdW-DF2 relaxation of a slab, 6 runs (64 to 74 atoms): 78 to 497 s each on 16 vCPUs (AMD EPYC, Intel Xeon).", "rev-vdW-DF2 single point on a slab, with a search for lower electronic states, 4 runs (64 to 74 atoms): 35 to 392 s each on 16 vCPUs (AMD EPYC, Intel Xeon).", "r²SCAN+rVV10 single point on a slab, with a search for lower electronic states, 2 runs (64 to 74 atoms): 196 to 296 s each on 16 vCPUs (Intel Xeon).", "optB88-vdW single point on a slab, with a search for lower electronic states, 2 runs (64 to 74 atoms): 75 to 148 s each on 16 vCPUs (AMD EPYC, Intel Xeon).", "RPBE single point on a slab, with a search for lower electronic states, 2 runs (64 to 74 atoms): 36 to 40 s each on 16 vCPUs (AMD EPYC).", "rev-vdW-DF2 force constants of an adsorbate by finite differences in the DFT code, 2 runs (74 atoms): 742 to 1,130 s each on 16 vCPUs (AMD EPYC)."]}